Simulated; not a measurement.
{"formula": "C11H13CuN5O4", "space_group": "P-1", "property": "magnetic ground state among collinear orders", "method": {"name": "r²SCAN+rVV10", "program": "dft", "known_error": "On insulators without a U in our tests, it told rightly whether a magnet has a net moment or is an antiferromagnet in 124 of 135, missed measured ordered moments by 0.4 μB on average, and gave an order to 9 of 22 that really have none. Its competing phases and elements may have used any of our builds. Put on one zero, their energies agreed within 0.13 meV per atom in nine of ten, but about one magnetic run in fifty ended in another state."}, "notes": ["The moments are spins alone, and a site's is that within a sphere whose radius is about 0.4 of its atom's shortest bond.", "A label such as O1 counts that element's sites, in the structure's order.", "r²SCAN binds monovalent Cu in oxides too weakly against divalent Cu and the metal, by about 0.1 eV for each Cu atom in our test against measurement. So it makes Cu₂O unstable against CuO and Cu, though the real one is stable.", "Without a U, the gap in r²SCAN+rVV10 of a compound with moments on an open d shell can be several times too narrow."], "caution": "Some of these results are doubtful; see the notes after them.", "values": {"magnetic_order": "antiferromagnetic", "kind_of_order_is_decided_in_this_method": true, "net_moment_μB_per_formula_unit": 0.0, "site_moments_μB": {"Cu": [0.67, -0.67], "O1": [0.05, -0.05], "O2": [0.05, -0.05], "O3": [0.06, -0.06], "O4": [0.05, -0.05]}, "list_of_orders": [{"order": "spins opposed in all of the Cu–Cu pairs at 2.59 Å, none at 7.22 Å, none at 7.85 Å and all at 8.70 Å", "energy_meV_per_magnetic_atom": -26}, {"order": "spins opposed in all of the Cu–Cu pairs at 2.59 Å, none at 7.22 Å, none at 7.85 Å and none at 8.70 Å", "energy_meV_per_magnetic_atom": -26}, {"order": "spins opposed in all of the Cu–Cu pairs at 2.59 Å, all at 7.22 Å, all at 7.85 Å and none at 8.70 Å", "energy_meV_per_magnetic_atom": -26}, {"order": "spins opposed in all of the Cu–Cu pairs at 2.59 Å, all at 7.22 Å, none at 7.85 Å and none at 8.70 Å", "energy_meV_per_magnetic_atom": -26}, {"order": "the ground state's order (spins opposed in all of the Cu–Cu pairs at 2.59 Å, all at 7.22 Å, none at 7.85 Å and all at 8.70 Å)", "energy_meV_per_magnetic_atom": -26}, {"order": "parallel spins", "energy_meV_per_magnetic_atom": 0}]}, "structure": {"cell": {"a": 7.845, "b": 8.466, "c": 10.969, "alpha": 69.05, "beta": 76.42, "gamma": 66.3}, "sites": [["Cu", "2i", 0.0003, 0.361, 0.1015], ["C", "2i", 0.0883, 0.9777, 0.7388], ["C", "2i", 0.1083, 0.8256, 0.4032], ["C", "2i", 0.13, 0.2797, 0.6309], ["C", "2i", 0.1423, 0.9879, 0.3523], ["C", "2i", 0.2137, 0.5722, 0.0981], ["C", "2i", 0.2884, 0.9954, 0.4025], ["C", "2i", 0.2931, 0.3085, 0.8934], ["C", "2i", 0.3313, 0.6998, 0.5337], ["C", "2i", 0.3507, 0.5984, 0.1584], ["C", "2i", 0.3671, 0.7844, 0.1004], ["C", "2i", 0.4832, 0.1999, 0.8409], ["O", "2i", 0.1584, 0.441, 0.1641], ["O", "2i", 0.1657, 0.6772, 0.9875], ["O", "2i", 0.224, 0.4722, 0.8278], ["O", "2i", 0.2229, 0.2302, 0.0027], ["N", "2i", 0.0172, 0.1099, 0.2624], ["N", "2i", 0.04, 0.1492, 0.6562], ["N", "2i", 0.1997, 0.6761, 0.4922], ["N", "2i", 0.3435, 0.1375, 0.363], ["N", "2i", 0.3789, 0.8468, 0.4957], ["H", "2i", 0.1306, 0.3557, 0.5274], ["H", "2i", 0.0569, 0.3739, 0.6886], ["H", "2i", 0.2014, 0.9222, 0.7992], ["H", "2i", 0.2331, 0.8883, 0.1165], ["H", "2i", 0.2742, 0.2075, 0.6538], ["H", "2i", 0.2743, 0.2525, 0.2959], ["H", "2i", 0.3111, 0.5679, 0.2646], ["H", "2i", 0.4093, 0.5863, 0.609], ["H", "2i", 0.401, 0.814, -0.0061], ["H", "2i", 0.4401, 0.1383, 0.4114], ["H", "2i", 0.4862, 0.4926, 0.1453], ["H", "2i", 0.497, 0.0583, 0.8694], ["H", "2i", 0.5005, 0.2524, 0.734]], "relaxed_in": "r²SCAN+rVV10", "starting_structure": "a measured one from the Crystallography Open Database"}, "ground_state": {"method": "r²SCAN+rVV10", "program": "dft", "energy_above_hull_meV_per_atom": 170}, "notes_on_the_results": {"notes": ["By their coarse meshes of k-points, the list's energies can be several meV off.", "Spins are opposed in all of the Cu–Cu pairs at 2.60 Å. The spins form alternating (0 1 −1) layers, 2.5 to 2.7 Å apart.", "This is the lowest state found from 17 collinear starts. The list's distances and energies, per Cu, are from rougher runs with fewer k-points, on the structure relaxed from parallel spins. With the two compared states relaxed and with the full k-points, this state lies 26 meV per Cu below parallel spins. The list leaves out further states, from −26 up."]}}